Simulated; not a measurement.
{"formula": "ZrC", "space_group": "Fm-3m", "property": "relaxed structure and ground state", "method": {"name": "PBE", "program": "dft", "in_general": "The crystal is relaxed with density functional theory in a plane-wave PAW code, using PBE, a GGA functional, with spin. DFT starts from a learned potential's guess (PET-MAD or PET-OMat) where that lies near the starting structure, and from the starting structure too where the guess goes far. A few collinear magnetic orders are tried wherever a moment survives, and the relaxation keeps the starting symmetry unless such an order lowers it. All this is at 0 K, for perfectly ordered crystals, without zero-point energy, spin–orbit coupling, a Hubbard U or long-range dispersion forces."}, "structure": {"cell": {"a": 4.709}, "sites": [["Zr", "4a", 0, 0, 0], ["C", "4b", 0.5, 0.5, 0.5]], "relaxed_in": "PBE", "starting_structure": "a measured one from the Crystallography Open Database", "before_relaxation": {"space_group": "Fm-3m", "cell": {"a": 4.7}, "sites": [["Zr", "4a", 0, 0, 0], ["C", "4b", 0.5, 0.5, 0.5]]}}, "values": {"volume_Å3_per_atom": 13.05, "density_g_per_cm3": 6.57, "formation_energy_eV_per_atom": -0.858, "band_gap_eV": 0.0, "magnetic_order": "none"}, "measured": ["Measured at 298 K: a = 4.700 Å (Journal of Solid State Chemistry, 2012; COD 1562921). The relaxed volume is 0.6% larger."], "notes_on_the_results": {"notes": ["Relaxed ZrC: space group Fm-3m, 2 atoms in the primitive cell, 13.05 Å³ per atom, 6.57 g/cm³", "Neighbours: Zr has 6 C at 2.35 Å and 12 Zr at 3.33 Å [ZrC₆ octahedron]. C has 6 Zr at 2.35 Å.", "Formation energy: −0.858 eV per atom, from hcp Zr (space group P6_3/mmc) and graphite (space group P6_3/mmc).", "Magnetism: no moments. No lower state came from starting with parallel spins.", "Band gap (PBE): none, so it is a metal. Its electrons could fill whole bands, but these overlap the next by at least 1.30 eV. The density of states at the Fermi level, averaged over about 0.1 eV, is 0.15 per eV per atom."]}, "run_times": {"this_calculation": ["PBE single point, 4 runs (2 atoms): from 1 s (7×7×7 k-mesh, spin-polarised) to 10 s (13×13×13 k-mesh, spin-polarised, light settings) on 4 vCPUs (Intel Xeon), summing to 19 s.", "PBE relaxation, 2 runs (2 atoms): 16 s (15×15×15 k-mesh, 6 steps) and 19 s (20×20×20 k-mesh, 4 steps) on 4 vCPUs (Intel Xeon).", "PBE single point with band energies (2 atoms, 12×12×12 k-mesh, bands at 256 k-points): 6 s on 4 vCPUs (Intel Xeon).", "Together these used 4.0 vCPU-minutes."]}}